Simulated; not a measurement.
{"formula": "Co2Ni5Cu2", "space_group": "C2/m", "property": "orbital make-up of the electronic states", "method": {"name": "r²SCAN, with Löwdin's projections of the states", "program": "our DFT code", "known_error": "In our tests on 61 crystals, our DFT code and VASP agreed within 0.05 eV on a centre and 1 point on a share nine times in ten, but another choice of orbitals often changes a share by 10 to 60% of itself, and typically moves a centre by 0.1 eV, or by 0.3 for an early metal's d and 0.7 for a metal's p."}, "notes": ["Our DFT code projects the states on free atoms' orbitals, made orthogonal by Löwdin's method, and our own script averages over energy, so counts and shares are approximate.", "A shell's centre is the mean energy of the middle 80% of its filled states, over all its element's atoms, and its marks are the means around their 10% and 90% points. Its count includes its share of the bonds, so a formally empty shell has one too.", "Energies are from the Fermi level, and states are counted down to −12 eV. A shell may have gaps between its marks, so its centre is a mean and needn't be a level. Weight in a distant band can pull a mark far out, and the centre too.", "Densities of states are of both spins, and are converged to about 5%, except beside narrow peaks and in dips. Those at the Fermi level are averaged over about 0.1 eV, so beside a steep edge they take in its tail.", "The rest of the states lies in shells that aren't named, such as most elements' outer s, or in no orbital, as between the atoms. Most metals' empty p shells aren't projected on, so their neighbours' counts and shares take in part of that weight.", "The remaining notes are on the crystal's structure and ground state.", "r²SCAN puts the magnetic metals Cr, Fe and Co too low in energy beside many of their compounds, so one that has been made can seem unstable, most of all where that element is among its competing phases.", "r²SCAN can give a metal moments that are too large, or that the real one lacks, and can choose the wrong order."], "structure": {"cell": {"a": 7.9, "b": 3.474, "c": 7.476, "beta": 109.34}, "sites": [["Co", "4i", 0.3301, 0, 0.1078], ["Ni", "2a", 0, 0, 0], ["Ni", "4i", 0.0054, 0, 0.6696], ["Ni", "4i", 0.3393, 0, 0.7854], ["Cu", "4i", 0.3318, 0, 0.4446]], "relaxed_in": "r²SCAN", "starting_structure": "a calculated one from the Alexandria database"}, "values": {"filled_shells": {"Co 3d": {"electrons_per_atom": 7.7, "centre_eV": -3.01, "lower_mark_eV": -5.0, "upper_mark_eV": -0.8}, "Ni 3d": {"electrons_per_atom": 8.8, "centre_eV": -2.17, "lower_mark_eV": -4.3, "upper_mark_eV": -0.7}, "Cu 3d": {"electrons_per_atom": 9.7, "centre_eV": -3.1, "lower_mark_eV": -4.6, "upper_mark_eV": -1.4}}, "states_at_the_fermi_level_per_eV_per_atom": 0.79, "mean_states_per_eV_per_atom_in_ranges_from_the_fermi_level": {"−1.5 to 0 eV": 1.61, "−0.3 to 0 eV": 0.95, "0 to 0.3 eV": 0.8, "0 to 1.5 eV": 0.7}, "shares_at_the_fermi_level_percent": {"Ni 3d": 54, "Co 3d": 26, "Cu 3d": 6, "the rest": 14}, "states_at_the_fermi_level_per_eV_per_atom_of_its_element": {"Co 3d": 0.93, "Ni 3d": 0.77, "Cu 3d": 0.21}}, "ground_state": {"method": "r²SCAN", "program": "our DFT code", "energy_above_hull_meV_per_atom": 51, "magnetic_order": "ferromagnetic"}, "notes_on_the_results": {"notes": ["Within 1.5 eV of the Fermi level the density of states, per eV and atom and averaged over about 0.1 eV, is highest (2.73) at −1.10 eV. Within 1.5 eV of the Fermi level it is lowest (0.32) at the upper end of that range."]}, "run_times": {"this_property": ["Our DFT code, r²SCAN single point with density of states (9 atoms, 12×12×12 k-mesh, 22×22×22 k-mesh for the density of states, spin-polarised): 6.8 min on 16 vCPUs (AMD EPYC)."]}}